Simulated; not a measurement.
{"formula": "NiC4N6", "space_group": "P4_2/mnm", "property": "electronic permittivity and Born charges", "method": {"name": "HSE06 perturbation theory, with the ions held, on the structure from r²SCAN, in its magnetic order", "program": "dft", "known_error": "In our tests of HSE06 on 15 magnetic insulators, beside four in which it gave no value or didn't finish, the electronic permittivity was typically 6% from the measured one, and no crystal's mean error was much over 10%, except in two compounds of Eu, whose values were 20 and 51% too high."}, "notes": ["The indices and the reflectance, at normal incidence, hold well below the gap and above the vibrations, and the polarisability is by Clausius and Mossotti's relation. A single permittivity is a mean over directions, and the single index and the reflectance follow from the mean electronic permittivity. The principal indices are listed lowest first, and the birefringence is their spread.", "Tensors have x along a and y in the plane of a and b, and a Born tensor is that of the atom at its site's listed position, with a row for each direction of the field. An element's sites are numbered in the structure's order.", "The structure's stability wasn't tested in HSE06.", "The remaining notes are on the crystal's structure and ground state.", "r²SCAN can choose the wrong magnetic order, or give one to a crystal that really has none."], "caution": "The crystal's structure or ground state is in some doubt; see the notes after the results.", "structure": {"cell": {"a": 6.659, "c": 7.284}, "sites": [["Ni", "2a", 0, 0, 0], ["C", "8j", 0.2986, 0.2986, 0.1547], ["N", "4f", 0.229, 0.229, 0], ["N", "8j", 0.3523, 0.3523, 0.2982]], "relaxed_in": "r²SCAN", "starting_structure": "a calculated one from the Materials Cloud three-dimensional crystals database, as copied in the data set Massive Atomic Diversity"}, "values": {"electronic_permittivity": 2.75, "refractive_index": 1.66, "principal_refractive_indices": [1.504, 1.504, 1.929], "birefringence": 0.425, "reflectance_below_the_gap": 0.061, "electronic_polarisability_Å3_per_formula_unit": 14.2, "electronic_permittivity_tensor": [[2.26, 0, 0], [0, 2.26, 0], [0, 0, 3.72]], "born_charges_e": [{"site": "Ni", "mean": 2.14, "tensor": [[2.02, 0.32, 0], [0.32, 2.02, 0], [0, 0, 2.39]]}, {"site": "C", "mean": 1.27, "tensor": [[0.5, 0.15, 0.73], [0.15, 0.5, 0.73], [0.82, 0.82, 2.79]]}, {"site": "N1", "mean": -1.62, "tensor": [[-0.79, -0.52, 0], [-0.52, -0.79, 0], [0, 0, -3.27]]}, {"site": "N2", "mean": -0.99, "tensor": [[-0.61, -0.1, -0.38], [-0.1, -0.61, -0.38], [-0.42, -0.42, -1.75]]}]}, "ground_state": {"method": "r²SCAN", "program": "dft", "energy_above_hull_meV_per_atom": 323, "magnetic_order": "ferromagnetic"}, "notes_on_the_results": {"notes": ["The remaining notes are on the crystal's structure and ground state.", "Without a U, the gap in r²SCAN of a compound with moments on an open d shell can be several times too narrow."]}, "run_times": {"this_property": ["HSE06 single point (22 atoms, 3×3×3 k-mesh, spin-polarised): 30 s on 16 vCPUs (AMD EPYC).", "HSE06 DFPT permittivity and Born charges with their ground state (22 atoms, 3×3×3 k-mesh, further k-points of its own for the field's response, spin-polarised): 6.2 min on 32 vCPUs (Intel Xeon).", "Together these used 3.5 vCPU-hours."]}}